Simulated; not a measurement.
{"formula": "CsLuNb6Cl18", "space_group": "P-31c", "property": "spin–orbit splittings at the band edges", "method": {"name": "r²SCAN with spin–orbit coupling", "program": "dft", "known_error": "In our tests on 11 semiconductors with no atom heavier than tellurium, r²SCAN's split-off energies were typically 5% under the measured ones (in Carrier and Wei, arXiv:cond-mat/0403409), while its gaps are usually too narrow, and its spin splittings have had only one test against measurement (Sakano et al., arXiv:1205.3005)."}, "notes": ["The bands, and so the gap, were made self-consistent with spin–orbit coupling, with no atom moved.", "The crystal has an inversion, which with time reversal keeps every level twofold, so no band's spins are split."], "values": {"r²SCAN_gap_without_the_coupling_eV": 1.08, "r²SCAN_gap_with_the_coupling_eV": 1.07, "valence_top_at": "Γ", "conduction_bottom_at": "Γ", "valence_spin_splitting_meV": 0, "valence_spin_splitting_coefficient_α_eV_Å": 0, "conduction_spin_splitting_meV": 0, "conduction_spin_splitting_coefficient_α_eV_Å": 0}, "structure": {"cell": {"a": 9.301, "c": 17.317}, "sites": [["Cs", "2c", "1/3", "2/3", 0.25], ["Lu", "2d", "2/3", "1/3", 0.25], ["Nb", "12i", 0.0424, 0.198, 0.9316], ["Cl", "12i", 0.0492, 0.2354, 0.1609], ["Cl", "12i", 0.0922, 0.4515, 0.8372], ["Cl", "12i", 0.1373, 0.4181, 0.4988]], "relaxed_in": "r²SCAN", "starting_structure": "a measured one from the Crystallography Open Database"}, "ground_state": {"method": "r²SCAN", "program": "dft", "energy_above_hull_meV_per_atom": 0, "magnetic_order": "none"}, "notes_on_the_results": {"notes": ["Without the coupling, neither edge is a threefold level that lies clear of the other bands, so no split-off energy is given.", "The remaining notes are on the crystal's structure and ground state.", "At its size, the gap in r²SCAN is typically 20 to 40% too narrow, by our tests, and can be under half the real one."]}, "run_times": {"this_property": ["r²SCAN+SOC single point with band energies (52 atoms, 12 k-points, with a search for the band edges over many further k-points): 57 s on 16 vCPUs (AMD EPYC)."]}}